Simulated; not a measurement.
{"conductor": "NbAs (TaAs type)", "space_group": "I4_1md (109)", "shape": "a free-standing (001) film whose faces are the two unlike sides of one cut, with the upper ending in Nb", "atoms_in_the_bare_cut's_repeat": "Nb14As14", "nominal_thickness_nm_at_r²SCAN's_lattice": 4.12, "series": ["The (001) films of NbAs (TaAs type) whose faces are the two unlike sides of one cut, with the upper ending in Nb"], "about": "The ballistic conductance counts the channels that are open along the current, with the atoms at rest. It's the most that this perfect periodic structure could pass, with ideal contacts, and isn't a resistivity: a real line conducts far less once it's longer than a mean free path, and roughness can scatter its surface's states most.", "method": "Plane-wave PAW DFT in VASP, in r²SCAN, PBEsol and RPBE, at 450 eV, with the datasets As and Nb_pv, about 15 Å of vacuum and no dipole correction. The structure is r²SCAN's, and in PBEsol and RPBE it's scaled evenly to that method's own bulk volume, without being relaxed again. The self-consistent run, which gives the work function, has a Gaussian smearing of 0.06 eV, and k-points that span 60 Å or more. In its fixed potential we took the bands and their slopes at 880 k-points in r²SCAN, on a mesh that is 2 times as fine near the Fermi level. Our own script then continued each level linearly across its cell of that mesh, found the chemical potential at 300 K, and averaged the number of open channels over the electrons' energies. The bulk's values are calculated likewise, along the same direction, with our tests' finer mesh and shorter step, which may still leave them a few per cent too high. The nominal thickness is that of a layer that holds the conductor's atoms at the bulk's mean volume for an atom. The excess energy is at 0 K, over as much of the bulk crystal as its atoms make. 1 fΩ m² is 10⁻¹⁵ Ω m², and one quantum is 77.5 µS.", "structure_found_by": "It's a flat cut through the crystal. It keeps r²SCAN's bulk lattice along its plane, in the shortest repeat. PBEsol relaxed all its atoms, both as cut and from a shaken start with no symmetry. The shaken one ended no lower, to within 9 meV, so r²SCAN then relaxed the other. Longer repeats and other packings weren't searched, so it needn't be the lowest form, and a real film might reconstruct or break up. r²SCAN's relaxation has 0.1 eV of smearing, and k-points that span 40 Å or more. With those it also tried a start with parallel moments and one with mixed signs. The cell is 0.182 eV lower with moments, so it was relaxed again with them, and the other methods start from those. Each method's final run also started from larger moments, whose state is taken, with no further relaxation, if it's over 3 meV lower. Another magnetic order may be lower still.", "tests": "Our sums gave free electrons' exact conductance within 1% in one, two and three dimensions, but they can miscount at a node or a small gap, usually upwards, unless the mesh there is very fine. Several metals' bulk conductances are within about 1% of those that a second code, our DFT code, gave by another method, and CoSi's and CuAl2's within 3%. A finer mesh moved most tested bulks' by at most about 1%. In seven films, of Cu, Ru, Mo, NiAl, MoP, CoSi and NbAs, a cutoff of 600 eV, 5 Å more vacuum, denser k-points or a finer mesh for the bands moved r²SCAN's conductance by at most 1.1%, its excess energy by 0.4% and its work function by 0.03 eV (0.7%). ", "lab_check": "The conductance hasn't been checked against measurements. The work functions missed our check, on 24 clean faces of ten elements, in films of 1.5 nm or more, against Derry, Kern and Worth's recommended values (as arXiv:1902.07811 quotes them). On average r²SCAN's were 0.28 eV (5.9%) off, PBEsol's 0.20 eV (4.2%) and RPBE's 0.41 eV (8.7%), mostly too low, where our mark was 5%. Their changes between faces were 38 to 43% off, against a mark of 35%, though about 89% had the right sign.", "doubts": ["Some of these results are doubtful; see the notes after them."], "results": {"r²SCAN": {"ballistic_conductance_along": {"[010]": {"in_quanta_of_2e2_over_h_per_nm_of_width": 7.09, "per_area_of_the_cross_section_per_fOhm_m2": 0.133, "the_bulk's_per_fOhm_m2": 0.0468, "over_the_bulk's": 2.84, "quanta_with_the_chemical_potential_shifted_by_eV": {"-0.2": 12.9, "-0.1": 10.1, "+0.1": 6.82, "+0.2": 7.93}, "percent_in_the_up_spin": 50, "conductivity_over_the_bulk's_if_all_states_had_one_lifetime": 2.34}, "[100]": {"in_quanta_of_2e2_over_h_per_nm_of_width": 7.08, "per_area_of_the_cross_section_per_fOhm_m2": 0.133, "the_bulk's_per_fOhm_m2": 0.0468, "over_the_bulk's": 2.84, "quanta_with_the_chemical_potential_shifted_by_eV": {"-0.2": 13.6, "-0.1": 10.9, "+0.1": 6.09, "+0.2": 8.65}, "percent_in_the_up_spin": 50, "conductivity_over_the_bulk's_if_all_states_had_one_lifetime": 2.36}}, "density_of_states_at_the_chemical_potential_per_eV_and_atom_of_the_conductor": 0.152, "the_bulk's_density_of_states": 0.0445, "mean_of_the_two_faces'_work_functions_eV": 4.42, "excess_energy_eV_per_atom": 0.106, "excess_energy_per_nominal_surface_J_m2": 1.97, "moments_in_the_atoms'_spheres_muB": {"least": -0.05, "most": 1.22, "sum": 1.23}}, "PBEsol": {"lengths_scaled_by": 0.9915, "ballistic_conductance_along": {"[010]": {"in_quanta_of_2e2_over_h_per_nm_of_width": 9.99, "per_area_of_the_cross_section_per_fOhm_m2": 0.189, "the_bulk's_per_fOhm_m2": 0.0501, "over_the_bulk's": 3.78, "quanta_with_the_chemical_potential_shifted_by_eV": {"-0.2": 16.3, "-0.1": 13.8, "+0.1": 7.54, "+0.2": 8.62}, "percent_in_the_up_spin": 50, "conductivity_over_the_bulk's_if_all_states_had_one_lifetime": 3.03}, "[100]": {"in_quanta_of_2e2_over_h_per_nm_of_width": 10.2, "per_area_of_the_cross_section_per_fOhm_m2": 0.193, "the_bulk's_per_fOhm_m2": 0.0501, "over_the_bulk's": 3.85, "quanta_with_the_chemical_potential_shifted_by_eV": {"-0.2": 16.4, "-0.1": 13.7, "+0.1": 7.63, "+0.2": 9.11}, "percent_in_the_up_spin": 51, "conductivity_over_the_bulk's_if_all_states_had_one_lifetime": 2.9}}, "density_of_states_at_the_chemical_potential_per_eV_and_atom_of_the_conductor": 0.237, "the_bulk's_density_of_states": 0.0483, "mean_of_the_two_faces'_work_functions_eV": 4.46, "excess_energy_eV_per_atom": 0.115, "excess_energy_per_nominal_surface_J_m2": 2.19, "moments_in_the_atoms'_spheres_muB": {"least": -0.02, "most": 0.77, "sum": 0.78}}, "RPBE": {"lengths_scaled_by": 1.0074, "ballistic_conductance_along": {"[010]": {"in_quanta_of_2e2_over_h_per_nm_of_width": 8.51, "per_area_of_the_cross_section_per_fOhm_m2": 0.159, "the_bulk's_per_fOhm_m2": 0.0495, "over_the_bulk's": 3.21, "quanta_with_the_chemical_potential_shifted_by_eV": {"-0.2": 15.0, "-0.1": 11.6, "+0.1": 7.22, "+0.2": 8.98}, "percent_in_the_up_spin": 48, "conductivity_over_the_bulk's_if_all_states_had_one_lifetime": 2.6}, "[100]": {"in_quanta_of_2e2_over_h_per_nm_of_width": 8.24, "per_area_of_the_cross_section_per_fOhm_m2": 0.154, "the_bulk's_per_fOhm_m2": 0.0495, "over_the_bulk's": 3.11, "quanta_with_the_chemical_potential_shifted_by_eV": {"-0.2": 15.1, "-0.1": 12.2, "+0.1": 6.97, "+0.2": 9.7}, "percent_in_the_up_spin": 50, "conductivity_over_the_bulk's_if_all_states_had_one_lifetime": 2.45}}, "density_of_states_at_the_chemical_potential_per_eV_and_atom_of_the_conductor": 0.214, "the_bulk's_density_of_states": 0.0529, "mean_of_the_two_faces'_work_functions_eV": 4.26, "excess_energy_eV_per_atom": 0.093, "excess_energy_per_nominal_surface_J_m2": 1.71, "moments_in_the_atoms'_spheres_muB": {"least": -0.03, "most": 1.04, "sum": 1.06}}, "PBEsol+SOC": {"no_result": "It's magnetic in PBEsol, and we added spin–orbit coupling only where there are no moments."}}, "agreement_on_the_conductance_per_area": {"[010]": {"range_across_methods_as_percent_of_their_mean": 35, "it_is": "above the bulk's in every method"}, "[100]": {"range_across_methods_as_percent_of_their_mean": 37, "it_is": "above the bulk's in every method"}}, "inside_the_film": {"about": "In r²SCAN. The shares of the conductance along [010] weigh each state by its projections on the atoms' spheres, which favour d orbitals.", "layers": 28, "spacings_of_the_top_layers_in_the_bulk_and_here_A": [[0.968, 0.762], [1.978, 2.012], [0.968, 0.981]], "percent_of_the_conductance_by_layer_from_the_top": [["Nb", 18.3], ["As", 1.3], ["Nb", 9.2], ["As", 0.9], ["Nb", 6.6], ["As", 0.8], ["Nb", 4.6], ["As", 0.4], ["Nb", 2.9], ["As", 0.4], ["Nb", 2.8], ["As", 0.4], ["Nb", 2.5], ["As", 0.5], ["Nb", 3.4], ["As", 0.4], ["Nb", 2.5], ["As", 0.5], ["Nb", 3.5], ["As", 0.5], ["Nb", 4.1], ["As", 1.1], ["Nb", 7.1], ["As", 1.0], ["Nb", 6.5], ["As", 1.5], ["Nb", 8.6], ["As", 7.9]], "surface_states": {"about": "States with over three quarters of their weight within 5 Å of the outermost atoms. We haven't tested which of them are topological.", "percent_of_the_conductance": 35, "percent_of_the_atoms_that_lie_there": 29}}, "structure_in_r²SCAN": {"repeat_A": [[3.4692, 0.0, 0.0], [0.0, 3.4692, 0.0]], "currents'_directions": {"[010]": [1.0, 0.0, 0.0], "[100]": [0.0, -1.0, 0.0]}, "atoms_A": [["As", 1.735, 0.0, 7.486], ["Nb", 0.0, 1.735, 8.486], ["As", 1.735, 1.735, 10.465], ["Nb", 0.0, 0.0, 11.453], ["As", 0.0, 1.735, 13.426], ["Nb", 1.735, 0.0, 14.4], ["As", 0.0, 0.0, 16.376], ["Nb", 1.735, 1.735, 17.345], ["As", 1.735, 0.0, 19.322], ["Nb", 0.0, 1.735, 20.289], ["As", 1.735, 1.735, 22.265], ["Nb", 0.0, 0.0, 23.232], ["As", 0.0, 1.735, 25.207], ["Nb", 1.735, 0.0, 26.172], ["As", 0.0, 0.0, 28.147], ["Nb", 1.735, 1.735, 29.112], ["As", 1.735, 0.0, 31.086], ["Nb", 0.0, 1.735, 32.051], ["As", 1.735, 1.735, 34.026], ["Nb", 0.0, 0.0, 34.992], ["As", 0.0, 1.735, 36.968], ["Nb", 1.735, 0.0, 37.935], ["As", 0.0, 0.0, 39.912], ["Nb", 1.735, 1.735, 40.881], ["As", 1.735, 0.0, 42.859], ["Nb", 0.0, 1.735, 43.841], ["As", 1.735, 1.735, 45.853], ["Nb", 0.0, 0.0, 46.614]], "their_moments_muB": [0.0, 0.0, 0.0, 0.0, 0.0, 0.0, 0.0, 0.0, 0.0, 0.0, 0.0, 0.0, 0.0, 0.0, 0.0, 0.0, 0.0, 0.0, 0.0, 0.0, 0.0, 0.01, 0.0, 0.06, 0.0, -0.01, -0.05, 1.21]}, "notes_on_the_results": {"doubts": ["It has moments in r²SCAN, unlike the bulk in these runs. r²SCAN tends to overestimate a metal's moments, so they may be too large or spurious.", "In r²SCAN the conductance changes by over half within 0.1 eV of the chemical potential, so a small error in the levels would move it much."]}, "run_times": ["r²SCAN relaxation of a bulk crystal, in VASP, 2 runs (4 atoms): 49 to 277 s each on 16 vCPUs (AMD EPYC).", "r²SCAN bands of a bulk crystal, in VASP (4 atoms): 8,225 s on 32 vCPUs (AMD EPYC).", "PBEsol relaxation of a bulk crystal, in VASP, 2 runs (4 atoms): 22 to 97 s each on 16 vCPUs (AMD EPYC, Intel Xeon).", "PBEsol bands of a bulk crystal, in VASP (4 atoms): 2,937 s on 32 vCPUs (AMD EPYC).", "RPBE relaxation of a bulk crystal, in VASP, 2 runs (4 atoms): 27 to 112 s each on 16 vCPUs (AMD EPYC, Intel Xeon).", "RPBE bands of a bulk crystal, in VASP (4 atoms): 5,113 s on 32 vCPUs (AMD EPYC).", "PBEsol bands with spin–orbit coupling of a bulk crystal, in VASP (4 atoms): 16,429 s on 32 vCPUs (AMD EPYC).", "PBEsol relaxation of a film, in VASP, 2 runs (28 atoms): 5,067 to 10,293 s each on 32 vCPUs (AMD EPYC).", "r²SCAN relaxation of a film, in VASP, 2 runs (28 atoms): 4,605 to 20,120 s each on 32 vCPUs (AMD EPYC, Intel Xeon).", "r²SCAN single point of a film, in VASP, 3 runs (28 atoms): 3,746 to 7,392 s each on 32 vCPUs (AMD EPYC, Intel Xeon).", "r²SCAN relaxation of a film, in VASP, which ended unfinished (28 atoms): 10,565 s on 32 vCPUs (AMD EPYC).", "r²SCAN bands of a film, in VASP (28 atoms): 48,282 s on 32 vCPUs (AMD EPYC).", "r²SCAN single point of a bulk crystal, in VASP (4 atoms): 92 s on 16 vCPUs (AMD EPYC).", "PBEsol bands of a film, in VASP (28 atoms): 6,456 s on 32 vCPUs (Intel Xeon).", "PBEsol single point of a film, in VASP (28 atoms): 2,885 s on 32 vCPUs (AMD EPYC).", "PBEsol single point of a bulk crystal, in VASP (4 atoms): 50 s on 16 vCPUs (AMD EPYC).", "RPBE bands of a film, in VASP (28 atoms): 9,615 s on 32 vCPUs (Intel Xeon).", "RPBE single point of a film, in VASP (28 atoms): 3,603 s on 32 vCPUs (AMD EPYC).", "RPBE single point of a bulk crystal, in VASP (4 atoms): 41 s on 16 vCPUs (AMD EPYC)."]}